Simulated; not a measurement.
{"material": "amorphous SiO₂/largely crystalline HfO₂ with an oxide layer of P, at 10.9×10¹⁴ cations/cm²", "family": "thinner and thicker dipole layers between amorphous silica and largely crystalline hafnia", "design": {"dopant": "P", "codopant": null, "share": 50, "cations": 12}, "added_cations_1e14_per_cm2": {"P": 10.88}, "method": "Learned potentials made this structure. NEP89 quenched the two films, and PET-MAD relaxed them, and then, with every mass set to 25 u, melted the middle of the stack at 5000 K, held it at 3200 K for 4.5 ps, cooled it to 1400 K in 9 ps and then to 100 K, and relaxed it. r²SCAN at 500 eV (PAW, Γ point, dipole correction) then relaxed it for up to 12 steps, towards 0.12 eV/Å. Atoms tagged 0 stayed where the potentials put them, and those tagged 2 moved as one body. The undoped stacks' and crystalline oxides' values were calculated beforehand in the DFT code, with the same PAW files. A threshold shift is the vacuum step of a blank, which is the same stack with a layer of HfO₂, less this stack's. In trials with P alone, at eight cations a cell, no chain of bonds joined the silica to the hafnia in 3 of 16 cells. The shift of such a cell is that of two separate faces with the oxide between them, and not of a bonded gate stack. The blank's layer has as many cations as this one. What HSE06 adds to the blank is taken from a blank with eight. No cell was tested for whether bonds still join the silica to the hafnia.", "check_against_measurements": "At this dose the method failed its check. With La, Al and Y, mean shifts from the blank were 0.37 V off, where predicting no shift gives 0.29, though the three came out in the measured order. From the stack with no layer, which wasn't the check's zero, they were 0.20 V off. The measured values were interpolated or scaled from other doses, and the other elements and quantities are unchecked at this one. No measured shift was compared for P.", "limits": "There is no silicon channel, gate metal or fixed charge, and the layer was put at the interface by hand. The potentials have no explicit long-range electrostatics. PET-MAD's energies favour large dipoles more than r²SCAN's do, so it probably exaggerates differences between layers. The slab's free faces can set its gap. The melt's height is fixed by an assumed volume for each oxide, which the added thickness mostly repeats.", "note": "This is one small glass. Its step scatters from glass to glass by 0.6 to 1.2 V, depending on the layer, so only the mean of many is a prediction. A state's shares are as the DFT code divides it among the atoms, and another division would give other shares.", "zero_of_the_shifts": "The blank only adds HfO₂ to HfO₂, which should shift nothing, yet its vacuum step lies 0.41 ± 0.05 V from that of the stack with no layer, for an unknown cause. So the zero of these shifts is unsure by about that much, and those from the blank were mostly more negative than the measured ones.", "threshold_shift_of_all_cells_V": {"mean": -1.039, "standard_error": 0.156, "cells": 119, "mean_from_the_stack_with_no_layer": -0.634}, "r2SCAN": {"vacuum_step_hafnia_less_silica_eV": 0.224, "slab_gap_eV": 3.292, "highest_filled_state_shares": {"Si": 0.0, "O": 0.94, "Hf": 0.05, "P": 0.01}, "lowest_empty_state_shares": {"Si": 0.39, "O": 0.61, "Hf": 0.0, "P": 0.0}, "threshold_shift_V": -1.944, "largest_force_left_eV_per_angstrom": 0.113, "dopants": {"P": {"effective_coordination_number": 3.85, "oxygen_bond_angstrom": 1.536, "share_of_its_oxygens_on_Si": 0.27, "share_of_its_oxygens_on_Hf": 0.5}}, "Si_O_Si_bridges": 42, "oxygens_on_one_Si": 12, "O_O_bonds": 0}, "structure_from_the_learned_potentials": {"cell_angstrom": [10.5, 10.5, 32.0], "elements": "Si O O Si Si O O O O Si O O O Si O Si O Si O O O O Si O Si Si Si Si O O Si O O O Si Si Si Si O O O O Si O O O Si O O O O O O O O Si O O O O O O O O O Si O Si O Si O Si O O O Hf O O Hf O Hf Hf Hf O O Hf Hf O Hf O O O Hf O Hf O O O O O Hf Hf O O Hf O Hf O O O O O O Hf Hf O O Hf O O O O O Hf O Hf O O O Hf O Hf O O O Hf Hf O O Hf O O O O P O O O O O O O P O O P O O O O O P P O O O O O P O O O P P O O O P P O P O P O O O", "tags": "011110101110101011011100011100110011010010000101001111111101111000100001212211212121211222211211112122212211112111122122121122222212211212112121111111111111111111111111111111111111111111", "positions_angstrom": [[6.169, 8.598, 8.41], [10.376, 9.568, 12.278], [9.748, 3.139, 9.739], [9.954, 9.462, 10.712], [6.095, 6.179, 10.932], [3.147, 6.063, 6.651], [3.318, 6.099, 13.337], [7.966, 6.501, 5.908], [5.341, 8.549, 9.853], [6.539, 8.437, 13.042], [10.427, 1.247, 13.505], [3.481, 0.656, 8.071], [7.05, 6.647, 9.719], [1.668, 5.991, 7.341], [6.516, 9.609, 11.926], [1.436, 3.488, 6.042], [3.905, 9.786, 11.747], [0.774, 9.428, 13.63], [7.749, 8.847, 8.602], [2.751, 4.334, 11.454], [5.239, 0.767, 10.108], [2.093, 6.93, 11.34], [9.06, 3.06, 6.388], [9.16, 4.525, 7.032], [2.323, 1.757, 8.258], [10.024, 4.217, 10.944], [3.21, 5.859, 11.734], [1.054, 6.969, 10.134], [2.502, 4.258, 5.029], [5.231, 5.897, 5.251], [8.341, 7.554, 9.35], [4.511, 0.63, 13.948], [0.892, 1.212, 8.78], [1.892, 6.64, 8.821], [5.271, 9.826, 10.878], [3.34, 0.379, 12.811], [6.396, 6.218, 6.395], [2.127, 6.694, 14.27], [6.425, 4.864, 7.332], [9.197, 1.808, 7.421], [6.367, 6.982, 12.317], [5.918, 7.503, 7.251], [6.14, 3.351, 6.755], [2.119, 2.193, 6.706], [5.834, 2.175, 7.825], [3.006, 2.688, 9.486], [3.899, 4.96, 5.678], [6.106, 0.142, 15.82], [10.445, 3.09, 5.447], [4.702, 3.563, 6.006], [1.3, 7.887, 13.646], [2.828, 1.689, 11.998], [0.124, 5.612, 10.37], [0.38, 3.353, 12.09], [4.496, 6.14, 10.812], [3.368, 2.895, 11.073], [3.786, 9.627, 15.931], [9.481, 0.346, 9.915], [7.493, 2.953, 5.873], [4.916, 2.969, 11.65], [6.754, 3.878, 13.16], [0.602, 8.53, 9.952], [2.1, 10.304, 13.596], [9.209, 6.753, 8.239], [0.376, 6.528, 6.42], [5.028, 0.92, 8.489], [8.859, 8.211, 10.732], [9.854, 1.72, 8.903], [5.696, 10.062, 7.989], [9.309, 6.097, 6.79], [1.32, 4.409, 7.402], [8.268, 4.488, 13.352], [7.302, 10.088, 25.153], [7.636, 8.376, 20.97], [2.049, 2.352, 26.919], [5.553, 3.724, 25.444], [2.348, 6.204, 20.031], [8.914, 0.943, 22.732], [3.804, 6.307, 26.546], [8.937, 8.822, 23.26], [2.052, 3.722, 25.446], [3.822, 7.562, 19.796], [9.052, 8.974, 25.446], [3.545, 8.053, 21.594], [5.555, 5.162, 26.97], [8.91, 4.552, 21.395], [0.277, 7.42, 22.878], [7.301, 7.562, 24.962], [0.304, 6.309, 26.546], [0.3, 7.561, 24.962], [9.052, 7.604, 26.92], [1.659, 8.839, 23.206], [9.192, 9.923, 21.348], [5.554, 10.412, 26.969], [1.891, 4.709, 21.258], [0.205, 2.1, 18.663], [8.827, 6.239, 22.57], [0.462, 0.145, 21.64], [2.05, 7.602, 26.922], [2.279, 3.451, 19.377], [2.052, 8.973, 25.448], [7.304, 6.309, 26.546], [3.797, 7.561, 24.963], [6.883, 7.083, 15.96], [0.303, 1.06, 26.544], [0.302, 10.087, 25.156], [0.418, 1.841, 22.85], [6.703, 0.406, 21.203], [2.508, 0.91, 22.654], [10.428, 8.229, 20.995], [0.299, 2.31, 24.96], [2.101, 8.618, 19.483], [8.656, 9.77, 16.442], [0.593, 7.188, 19.309], [7.227, 7.51, 22.851], [9.052, 10.412, 26.97], [3.796, 2.31, 24.96], [7.176, 0.137, 17.522], [0.304, 4.838, 25.157], [2.053, 10.411, 26.97], [2.056, 3.38, 23.179], [5.55, 2.354, 26.915], [1.456, 5.929, 22.71], [2.392, 9.736, 21.417], [2.055, 5.161, 26.971], [3.803, 1.06, 26.544], [9.05, 2.354, 26.916], [3.803, 4.837, 25.156], [5.55, 7.603, 26.918], [9.053, 3.724, 25.444], [5.542, 3.747, 23.31], [7.303, 1.06, 26.543], [3.802, 10.086, 25.156], [5.256, 1.167, 23.468], [4.716, 1.907, 20.921], [5.552, 8.974, 25.445], [3.863, 2.348, 22.771], [7.298, 2.313, 24.959], [6.083, 9.109, 23.304], [6.949, 0.479, 23.241], [9.054, 5.162, 26.97], [2.12, 0.908, 19.813], [7.304, 4.839, 25.154], [1.315, 6.289, 17.591], [1.456, 2.229, 19.678], [1.264, 3.163, 14.465], [5.414, 8.824, 14.157], [8.824, 4.808, 11.871], [4.428, 9.989, 20.396], [0.961, 5.56, 14.581], [6.777, 4.518, 21.287], [2.817, 6.974, 15.714], [2.676, 6.048, 16.975], [0.03, 5.361, 20.461], [0.195, 9.531, 15.182], [9.161, 1.92, 18.998], [0.028, 8.577, 17.623], [7.361, 2.257, 11.292], [5.898, 0.885, 18.907], [8.305, 5.778, 14.305], [4.138, 4.518, 21.55], [0.074, 2.687, 13.488], [5.544, 4.786, 22.156], [7.225, 8.942, 18.574], [6.496, 4.6, 10.826], [8.716, 3.024, 19.921], [10.453, 4.079, 16.462], [9.003, 0.505, 19.616], [9.863, 8.879, 16.32], [3.851, 6.236, 17.854], [5.926, 7.137, 19.672], [9.536, 3.512, 22.939], [5.404, 0.668, 20.347], [6.429, 3.306, 11.686], [8.504, 6.833, 19.236], [8.369, 1.819, 17.697], [5.682, 6.206, 22.716], [4.889, 10.034, 15.068], [1.059, 4.332, 15.564], [0.759, 2.742, 21.028], [8.008, 7.125, 15.046], [7.929, 8.217, 13.891], [7.326, 7.734, 19.527], [2.496, 4.568, 16.262], [9.417, 7.463, 15.689], [9.286, 3.412, 14.014]]}, "structure_after_r2SCAN": {"cell_angstrom": [10.5, 10.5, 32.0], "elements": "Si O O Si Si O O O O Si O O O Si O Si O Si O O O O Si O Si Si Si Si O O Si O O O Si Si Si Si O O O O Si O O O Si O O O O O O O O Si O O O O O O O O O Si O Si O Si O Si O O O Hf O O Hf O Hf Hf Hf O O Hf Hf O Hf O O O Hf O Hf O O O O O Hf Hf O O Hf O Hf O O O O O O Hf Hf O O Hf O O O O O Hf O Hf O O O Hf O Hf O O O Hf Hf O O Hf O O O O P O O O O O O O P O O P O O O O O P P O O O O O P O O O P P O O O P P O P O P O O O", "tags": "011110101110101011011100011100110011010010000101001111111101111000100001212211212121211222211211112122212211112111122122121122222212211212112121111111111111111111111111111111111111111111", "positions_angstrom": [[6.169, 8.598, 8.41], [10.302, 9.564, 12.208], [9.723, 3.145, 9.714], [9.884, 9.457, 10.661], [5.996, 6.194, 10.857], [3.147, 6.063, 6.651], [3.3, 6.144, 13.233], [7.966, 6.501, 5.908], [5.299, 8.544, 9.82], [6.403, 8.437, 12.995], [10.286, 1.25, 13.39], [3.481, 0.656, 8.071], [6.996, 6.648, 9.667], [1.668, 5.991, 7.341], [6.418, 9.616, 11.886], [1.436, 3.488, 6.042], [3.771, 9.784, 11.619], [0.692, 9.453, 13.56], [7.749, 8.847, 8.602], [2.652, 4.378, 11.369], [5.211, 0.78, 10.1], [2.005, 6.974, 11.301], [9.06, 3.06, 6.388], [9.16, 4.525, 7.032], [2.323, 1.757, 8.258], [9.959, 4.239, 10.917], [3.134, 5.897, 11.645], [0.983, 6.986, 10.087], [2.502, 4.258, 5.029], [5.231, 5.897, 5.251], [8.312, 7.536, 9.342], [4.409, 0.661, 13.764], [0.892, 1.212, 8.78], [1.892, 6.64, 8.821], [5.186, 9.826, 10.838], [3.216, 0.4, 12.673], [6.396, 6.218, 6.395], [2.09, 6.718, 14.16], [6.425, 4.864, 7.332], [9.197, 1.808, 7.421], [6.24, 6.986, 12.249], [5.918, 7.503, 7.251], [6.14, 3.351, 6.755], [2.119, 2.193, 6.706], [5.834, 2.175, 7.825], [3.004, 2.751, 9.408], [3.899, 4.96, 5.678], [5.951, 0.212, 15.633], [10.445, 3.09, 5.447], [4.702, 3.563, 6.006], [1.267, 7.934, 13.583], [2.71, 1.706, 11.85], [0.059, 5.63, 10.326], [0.296, 3.401, 12.081], [4.4, 6.159, 10.687], [3.289, 2.945, 11.011], [3.609, 9.715, 15.765], [9.44, 0.349, 9.872], [7.493, 2.953, 5.873], [4.812, 3.006, 11.629], [6.631, 3.955, 13.096], [0.512, 8.534, 9.86], [1.982, 10.371, 13.484], [9.209, 6.753, 8.239], [0.376, 6.528, 6.42], [5.028, 0.92, 8.489], [8.804, 8.19, 10.727], [9.854, 1.72, 8.903], [5.696, 10.062, 7.989], [9.309, 6.097, 6.79], [1.32, 4.409, 7.402], [8.162, 4.524, 13.288], [6.984, 10.229, 24.819], [7.364, 8.535, 20.639], [1.73, 2.493, 26.584], [5.234, 3.865, 25.109], [2.058, 6.381, 19.836], [8.632, 1.088, 22.402], [3.486, 6.448, 26.212], [8.623, 8.984, 22.923], [1.734, 3.863, 25.111], [3.575, 7.699, 19.604], [8.733, 9.115, 25.112], [3.324, 8.258, 21.371], [5.236, 5.303, 26.635], [8.594, 4.707, 21.086], [-0.062, 7.56, 22.568], [6.982, 7.703, 24.627], [-0.014, 6.45, 26.212], [-0.019, 7.702, 24.627], [8.734, 7.744, 26.585], [1.31, 8.999, 22.852], [8.888, 10.088, 21.015], [5.236, 10.553, 26.634], [1.583, 4.856, 21.019], [-0.049, 2.208, 18.356], [8.502, 6.389, 22.248], [0.155, 0.319, 21.225], [1.731, 7.743, 26.587], [1.981, 3.643, 19.046], [1.733, 9.114, 25.113], [6.986, 6.45, 26.211], [3.478, 7.702, 24.628], [6.725, 7.043, 15.825], [-0.016, 1.2, 26.209], [-0.016, 10.228, 24.821], [0.117, 1.966, 22.516], [6.434, 0.577, 20.89], [2.169, 1.068, 22.358], [10.113, 8.378, 20.687], [-0.02, 2.452, 24.625], [1.878, 8.774, 19.249], [8.479, 9.893, 16.224], [0.345, 7.32, 19.091], [6.905, 7.669, 22.52], [8.734, 10.553, 26.635], [3.477, 2.452, 24.626], [7.011, 0.315, 17.336], [-0.014, 4.979, 24.822], [1.734, 10.552, 26.636], [1.76, 3.544, 22.859], [5.231, 2.495, 26.58], [1.146, 6.092, 22.44], [2.109, 9.888, 21.113], [1.737, 5.302, 26.636], [3.484, 1.201, 26.21], [8.731, 2.495, 26.581], [3.484, 4.978, 24.821], [5.232, 7.744, 26.583], [8.734, 3.866, 25.109], [5.223, 3.889, 22.975], [6.985, 1.201, 26.208], [3.483, 10.228, 24.822], [4.941, 1.295, 23.15], [4.427, 2.053, 20.618], [5.233, 9.116, 25.11], [3.554, 2.476, 22.459], [6.979, 2.454, 24.624], [5.792, 9.272, 22.967], [6.652, 0.652, 22.936], [8.735, 5.303, 26.635], [1.903, 1.099, 19.502], [6.985, 4.98, 24.819], [1.126, 6.444, 17.362], [1.207, 2.401, 19.37], [1.067, 3.143, 14.47], [5.246, 8.828, 14.061], [8.724, 4.823, 11.798], [4.178, 10.144, 20.045], [0.917, 5.567, 14.374], [6.474, 4.633, 20.956], [2.781, 6.95, 15.599], [2.506, 6.075, 16.874], [-0.27, 5.507, 20.18], [0.078, 9.575, 15.074], [8.903, 2.092, 18.65], [-0.19, 8.751, 17.514], [7.254, 2.289, 11.27], [5.65, 1.096, 18.602], [8.263, 5.819, 14.214], [3.84, 4.679, 21.196], [-0.074, 2.687, 13.445], [5.239, 4.918, 21.814], [6.891, 9.069, 18.264], [6.382, 4.61, 10.747], [8.475, 3.156, 19.616], [10.19, 4.31, 16.277], [8.631, 0.641, 19.185], [9.675, 8.992, 16.192], [3.659, 6.196, 17.782], [5.664, 7.252, 19.413], [9.233, 3.659, 22.596], [5.134, 0.831, 20.03], [6.325, 3.343, 11.647], [8.221, 6.983, 18.9], [8.145, 2.06, 17.328], [5.39, 6.338, 22.367], [4.736, 10.089, 14.925], [0.875, 4.413, 15.453], [0.493, 2.89, 20.714], [7.888, 7.141, 14.967], [7.801, 8.235, 13.813], [7.045, 7.869, 19.22], [2.283, 4.587, 16.193], [9.264, 7.538, 15.627], [9.114, 3.386, 13.929]]}, "run_times": ["melt and quench of 2 cells with the learned potential PET-MAD, 64 runs (186 atoms): 3,452 to 8,199 s each on 4 vCPUs (AMD EPYC, Intel Xeon).", "r²SCAN relaxation, 126 runs (186 atoms): 158 to 898 s each on 16 vCPUs (AMD EPYC, Intel Xeon).", "HSE06 single point, 4 runs (186 atoms): 742 to 1,096 s each on 16 vCPUs (AMD EPYC)."]}